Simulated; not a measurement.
{"material": "amorphous Hf₆₃Ti₁₉Al₁₈ oxide", "family": "amorphous high-κ oxides", "design": {"base": "Hf", "second": "Al", "second_percent": 18, "third": "Ti", "third_percent": 19, "fourth": null, "fourth_percent": 0, "nitrogen": 0}, "nominal_atomic_percent": {"Al": 6.19, "Hf": 21.65, "O": 65.64, "Ti": 6.53}, "method": "One cell of this glass, which learned potentials quenched from the melt and DFT then relaxed. One cell's values scatter about the glass's. Springs kept the hot anions from pairing. So fast a quench leaves more disorder than a real glass has, and the composition may really crystallise or unmix. VASP then calculated the cells in r²SCAN+rVV10 at one k-point, without spin. A cell counts as relaxed if no force is over 0.15 eV/Å. A learned potential proposes how the ions follow a strain or a field, and directions in which it slides are pinned. That can leave one cell's modulus a fifth too high. The moduli are Voigt's averages, an upper bound. Neighbours are counted within 1.32 times the cation's usual distance to its three nearest anions, and their means are over the cations. The mean bond length averages each kind of bond's median. The formation energy is from the elements' crystals and molecules, whose runs had their own cutoff and k-meshes, with no correction. The electrons' responses are plain r²SCAN's. The spectrum is of independent electrons on a finer mesh, with the empty bands raised by HSE06's shift. Tauc's line is fitted where α is 30,000 to 200,000 per cm, and no gap is given where it ends well below the cells' lowest transitions. The index is at 633 nm, from ε∞ in a finite field, with that spectrum's dispersion.", "check_against_measurements": {"summary": "Against measurements on dense films and bulk glasses of oxides and oxynitrides, this method's mean error, and its root-mean-square error in a change, were: density 1% low and 5% (45 cases); Young's modulus 18% low and 21% (29 cases); index 1% high and 3% (34 cases); dielectric constant κ 3% low and 37% (76 cases); Tauc gap 13% low and 23% (31 cases, and 1 with no value). Over amorphous materials of all sorts, they were 1% high and 2% for 50 bond lengths, and 1% high and 13% for 53 coordination numbers. No formation energy or thermal conductivity was compared.", "properties": {"density": {"bar": "met", "least_change_taken_as_resolved": "12%"}, "Young's modulus": {"bar": "missed, with an error in a change of 21% (23% among films), against a bar of 11% and 64% for predicting no change", "least_change_taken_as_resolved": "26%"}, "refractive index": {"bar": "missed, with an error in a change of 4.1% among films, against a bar of 3.5% and 19% for predicting no change", "least_change_taken_as_resolved": "7%"}, "dielectric constant κ": {"bar": "missed, with an error in a change of 37% (45% among films), against a bar of 15% and 90% for predicting no change", "least_change_taken_as_resolved": "57%"}, "Tauc gap": {"bar": "missed, with an error in a change of 23%, against a bar of 9% and 39% for predicting no change", "least_change_taken_as_resolved": "26%"}, "mean bond length": {"bar": "missed, with an error in a change of 2.7% among films, against a bar of 2% and 22% for predicting no change", "least_change_taken_as_resolved": "4%"}, "mean coordination number": {"bar": "missed, with an error in a change of 13% (15% among films), against a bar of 10% and 69% for predicting no change", "least_change_taken_as_resolved": "17%"}}}, "atoms_in_the_cell": {"Al": 6, "Hf": 22, "O": 67, "Ti": 7}, "density_g_per_cm3": 7.664, "youngs_modulus_gpa": 156.628, "mean_coordination": 5.857, "mean_bond_length_angstrom": 2.03, "formation_energy_ev_per_atom": -3.562, "static_dielectric_constant": 19.374, "refractive_index": 2.11, "tauc_gap_ev": 4.388, "bulk_modulus_gpa": 144.851, "shear_modulus_gpa": 59.339, "electronic_dielectric_constant": 4.3, "hse06_gap_between_levels_at_gamma_ev": 4.306, "failures": [], "structure_from_the_learned_potential": {"cubic_cell_side_angstrom": 10.583, "positions_angstrom": {"Al": [[2.746, 2.244, 8.933], [7.601, 1.293, 3.754], [0.945, 8.153, 5.113], [6.104, 9.028, 3.031], [9.848, 8.426, 0.2], [9.51, 5.816, 5.865]], "Hf": [[4.415, 1.134, 3.513], [2.344, 0.124, 6.519], [6.423, 3.287, 9.745], [3.105, 3.516, 5.82], [4.828, 0.618, 0.191], [6.308, 4.66, 6.59], [3.787, 7.232, 6.703], [10.553, 0.631, 8.968], [8.022, 0.077, 0.856], [9.104, 6.787, 2.985], [1.575, 5.351, 8.404], [1.457, 5.95, 1.004], [2.185, 8.963, 9.164], [2.202, 2.834, 1.884], [4.575, 5.902, 9.557], [0.335, 10.189, 3.077], [5.528, 1.292, 6.869], [6.145, 6.405, 1.561], [10.187, 3.118, 3.787], [10.081, 3.357, 10.571], [6.44, 8.784, 9.197], [9.032, 0.636, 6.111]], "O": [[7.823, 5.272, 2.21], [9.405, 0.772, 4.103], [2.157, 7.191, 8.081], [2.061, 9.715, 2.213], [0.811, 1.686, 2.792], [9.26, 2.807, 5.747], [2.04, 7.674, 0.16], [10.149, 2.692, 8.629], [10.142, 6.952, 1.213], [0.413, 1.16, 6.829], [8.748, 9.236, 5.89], [2.755, 4.757, 2.186], [7.071, 6.885, 10.208], [7.205, 10.506, 2.739], [10.416, 7.362, 6.292], [7.307, 4.378, 4.867], [4.559, 7.168, 0.537], [3.786, 1.66, 1.557], [6.698, 1.679, 0.344], [9.483, 1.374, 0.107], [0.454, 9.567, 10.105], [1.216, 9.944, 4.98], [3.735, 5.289, 7.56], [3.318, 9.237, 7.331], [3.573, 9.678, 10.48], [1.618, 2.57, 10.473], [0.166, 4.982, 6.94], [6.043, 2.223, 3.396], [6.177, 9.006, 4.806], [5.096, 3.202, 5.863], [6.206, 9.724, 0.4], [7.114, 1.028, 5.531], [3.487, 1.772, 7.161], [7.562, 8.008, 7.688], [4.809, 7.565, 2.918], [2.772, 5.181, 10.096], [9.601, 7.25, 9.016], [4.668, 9.981, 2.385], [9.615, 9.617, 1.669], [3.16, 2.614, 3.886], [5.714, 6.605, 6.089], [5.317, 5.086, 2.962], [2.064, 0.578, 8.745], [2.342, 7.107, 2.525], [9.975, 5.188, 4.178], [0.301, 5.124, 9.938], [1.15, 3.16, 5.231], [8.25, 5.423, 7.153], [1.969, 3.437, 7.776], [8.381, 9.202, 10.1], [6.655, 2.729, 7.8], [4.154, 0.366, 5.329], [6.247, 5.128, 8.574], [8.295, 4.274, 9.981], [8.249, 6.838, 4.882], [5.76, 10.55, 8.399], [0.274, 4.001, 1.824], [8.939, 10.54, 8.02], [0.645, 9.395, 7.646], [8.378, 2.734, 2.92], [4.891, 7.647, 8.528], [5.553, 4.673, 0.343], [3.389, 5.282, 4.973], [2.586, 7.611, 5.194], [10.5, 8.154, 3.682], [4.434, 2.288, 9.572], [7.368, 7.832, 2.421]], "Ti": [[3.303, 8.558, 1.622], [7.157, 7.948, 5.788], [0.096, 3.105, 6.852], [8.168, 5.967, 9.006], [3.649, 6.029, 3.37], [6.856, 4.005, 3.248], [9.579, 8.546, 7.534]]}}, "structure_relaxed_by_dft": {"cubic_cell_side_angstrom": 10.599, "positions_angstrom": {"Al": [[2.736, 2.319, 8.847], [7.579, 1.202, 3.823], [0.948, 8.161, 5.127], [6.112, 8.869, 3.132], [9.831, 8.473, 0.22], [9.536, 5.869, 5.879]], "Hf": [[4.462, 0.937, 3.402], [2.33, 0.102, 6.515], [6.47, 3.359, 9.717], [3.089, 3.375, 5.622], [4.831, 0.685, 10.467], [6.315, 4.693, 6.608], [3.822, 7.318, 6.771], [0.011, 0.709, 9.017], [7.972, 0.132, 0.9], [9.123, 6.801, 2.984], [1.635, 5.396, 8.386], [1.48, 5.948, 1.012], [2.182, 9.006, 9.18], [2.228, 2.73, 1.83], [4.601, 5.979, 9.623], [0.28, 10.219, 3.1], [5.513, 1.364, 6.851], [6.195, 6.321, 1.614], [10.186, 3.2, 3.731], [10.092, 3.425, 10.55], [6.463, 8.822, 9.285], [9.072, 0.663, 6.158]], "O": [[7.857, 5.222, 2.28], [9.344, 0.63, 4.148], [2.13, 7.267, 8.107], [1.977, 9.789, 2.137], [0.743, 1.698, 2.759], [9.289, 2.802, 5.727], [2.01, 7.714, 0.159], [10.172, 2.752, 8.603], [10.17, 6.989, 1.219], [0.446, 1.204, 6.845], [8.776, 9.259, 5.98], [2.718, 4.665, 2.16], [7.033, 6.932, 10.243], [7.069, 10.483, 2.768], [10.431, 7.404, 6.326], [7.296, 4.371, 4.881], [4.578, 7.176, 0.689], [3.819, 1.512, 1.455], [6.671, 1.735, 0.286], [9.468, 1.431, 0.087], [0.404, 9.59, 10.073], [1.236, 9.952, 4.959], [3.755, 5.44, 7.672], [3.369, 9.298, 7.367], [3.58, 9.7, 10.498], [1.616, 2.594, 10.418], [0.176, 5.016, 6.927], [6.021, 2.136, 3.496], [6.228, 9.025, 4.899], [5.089, 3.229, 5.917], [6.143, 9.851, 0.408], [7.135, 1.022, 5.615], [3.442, 1.764, 7.1], [7.59, 8.045, 7.776], [5.104, 7.23, 3.193], [2.784, 5.253, 10.124], [9.6, 7.31, 9.076], [4.567, 9.644, 2.571], [9.588, 9.676, 1.677], [3.169, 2.444, 3.783], [5.741, 6.643, 6.175], [5.298, 4.819, 2.854], [2.107, 0.613, 8.78], [2.466, 7.091, 2.518], [10.0, 5.236, 4.193], [0.343, 5.158, 9.93], [1.11, 3.173, 5.137], [8.266, 5.487, 7.158], [2.003, 3.5, 7.686], [8.338, 9.257, 10.182], [6.708, 2.783, 7.779], [4.181, 0.388, 5.299], [6.263, 5.197, 8.582], [8.318, 4.352, 9.975], [8.268, 6.877, 4.894], [5.691, 0.06, 8.485], [0.253, 4.026, 1.802], [9.014, 10.57, 8.073], [0.707, 9.463, 7.61], [8.373, 2.622, 2.958], [4.881, 7.742, 8.635], [5.594, 4.706, 0.319], [3.416, 5.195, 4.945], [2.563, 7.581, 5.295], [10.524, 8.162, 3.689], [4.435, 2.456, 9.442], [7.434, 7.837, 2.38]], "Ti": [[3.199, 8.622, 1.554], [7.196, 7.949, 5.866], [0.105, 3.156, 6.829], [8.157, 6.047, 9.004], [3.74, 5.916, 3.333], [6.855, 3.9, 3.275], [9.64, 8.612, 7.584]]}}, "run_times": ["melt and quench on the learned potential PET-MAD-S 1.6 (with VASP's single points, to correct its pressure), 6 runs (96 to 102 atoms): 5,588 to 12,072 s each on 4 vCPUs (AMD EPYC).", "r²SCAN+rVV10 relaxation in VASP, 6 runs (96 to 102 atoms): 594 to 2,069 s each on 16 vCPUs (AMD EPYC, Intel Xeon).", "r²SCAN response to a field in VASP, 4 runs (96 to 102 atoms): 815 to 1,773 s each on 16 vCPUs (AMD EPYC, Intel Xeon).", "r²SCAN+rVV10 force constants in VASP, 4 runs (96 to 102 atoms): 577 to 1,248 s each on 16 vCPUs (AMD EPYC, Intel Xeon).", "r²SCAN+rVV10 elastic constants in VASP, 6 runs (96 to 102 atoms): 870 to 1,799 s each on 16 vCPUs (AMD EPYC, Intel Xeon).", "HSE06 levels in VASP, 4 runs (96 to 102 atoms): 182 to 347 s each on 16 vCPUs (AMD EPYC, Intel Xeon).", "r²SCAN optical spectrum in VASP, 4 runs (96 to 102 atoms): 507 to 1,001 s each on 16 vCPUs (AMD EPYC, Intel Xeon)."]}